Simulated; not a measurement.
{"formula": "Ti2BiAs", "space_group": "P6_3/mmc", "property": "relaxed structure and formation energy", "method": {"name": "r²SCAN", "program": "our DFT code", "known_error": "On compounds other than oxides and halides in our tests, it missed measured formation enthalpies by 0.06 eV per atom and volumes by 1.6% on average. Its competing phases and elements may have used any of our builds. Put on one zero, their energies agreed within 0.13 meV per atom in nine of ten, but about one magnetic run in fifty ended in another state."}, "notes": ["A learned potential took the relaxation's first steps, and DFT finished it. No distortion of lower symmetry was looked for, except any that an order of spins or orbitals brings, so the crystal may be unstable against one.", "The values with spin–orbit coupling rest on a further run, with no atom moved. All the others leave it out. In our tests on six compounds, our DFT code and VASP differed by 0.01 eV per atom on average in the coupling's effect on the formation energy.", "The hull is built from a list of measured and predicted phases of these elements, in the same method. Most of those were relaxed by a learned potential and then loosely by DFT, which in a few left the potential's cell as it was.", "In our tests the cohesive energies of 22 transition metals missed by 0.4 eV per atom on average, and a compound carries its elements' errors in proportion.", "Without spin–orbit coupling, which lowers free atoms of Tl, Pb, Bi and Po, the cohesive energy is too high.", "The states at the Fermi level are averaged over about 0.1 eV.", "Our list of phases has no other structure of this formula, so none was compared."], "values": {"formation_energy_eV_per_atom": -0.683, "energy_above_hull_meV_per_atom": 29, "cohesive_energy_eV_per_atom": 4.31, "band_gap_eV": 0.0, "states_at_fermi_level_per_eV_per_atom": 0.39, "unenhanced_sommerfeld_coefficient_mJ_per_K2_per_mol_of_atoms": 0.93, "density_g_per_cm3": 7.91, "volume_Å3_per_atom": 19.92, "magnetic_order": "none", "formation_energy_with_spin_orbit_eV_per_atom": -0.669, "band_gap_with_spin_orbit_eV": 0.0, "states_at_fermi_level_with_spin_orbit_per_eV_per_atom": 0.39, "dimensions_of_bonding": 3, "is_polar": false, "nearest_neighbours_Å": {"Ti–As": 2.54, "Ti–Bi": 2.9}, "neighbours": {"Ti": "3 As at 2.54 Å, 3 Bi at 2.90 Å and 3 Ti at 3.40 Å", "Bi": "6 Ti at 2.90 Å [trigonal prism]", "As": "6 Ti at 2.54 Å [AsTi₆ octahedron, angles 84 to 96°]"}, "shortest_distances_of_other_pairs_Å": {"Bi–Bi": 3.79}, "lowest_mixture_of_other_formulas": [{"formula": "Ti12As7", "space_group": "P-6", "share_of_atoms": 0.679, "formation_energy_eV_per_atom": -0.997, "structure_is_from": "our own calculations"}, {"formula": "TiBi2", "space_group": "I4/mcm", "share_of_atoms": 0.214, "formation_energy_eV_per_atom": -0.164, "structure_is_by_analogy": true}, {"formula": "Bi", "share_of_atoms": 0.107}], "energy_above_that_mixture_meV_per_atom": 29}, "structure": {"cell": {"a": 3.785, "c": 12.843}, "sites": [["Ti", "4f", "1/3", "2/3", 0.6014], ["Bi", "2c", "1/3", "2/3", 0.25], ["As", "2a", 0, 0, 0]], "relaxed_in": "r²SCAN", "before_relaxation": {"source": "a calculated one from the Alexandria database", "space_group": "P6_3/mmc", "cell": {"a": 3.799, "c": 12.91}, "sites": [["Ti", "4f", "1/3", "2/3", 0.601], ["Bi", "2c", "1/3", "2/3", 0.25], ["As", "2a", 0, 0, 0]]}}, "notes_on_the_results": {"notes": ["Through its 3 As, Ti shares edges with 3 Ti, and corners with 9 Ti (Ti–As–Ti 96 to 180°). That count leaves out Bi.", "The formation energy is relative to ω-Ti (lower in r²SCAN than its usual form), rhombohedral Bi and black As (not its usual form).", "No lower state came from starting with parallel or opposed spins."]}, "run_times": {"relaxation_and_ground_state": ["The learned potential PET-MAD, first guess at the structure, which DFT may not use (8 atoms): 12 s on 4 vCPUs (AMD EPYC).", "Our DFT code, r²SCAN single point, 10 runs (8 atoms): from 7 s (243 k-points, light settings) to 19 s (243 k-points, spin-polarised, light settings) on 4 vCPUs (AMD EPYC), summing to 2.0 min.", "Our DFT code, r²SCAN single point, 2 runs (16 atoms, 150 k-points, spin-polarised, light settings): 9 to 14 s each on 16 vCPUs (AMD EPYC).", "Our DFT code, r²SCAN relaxation (8 atoms, 300 k-points, 4 steps): 14 s on 4 vCPUs (AMD EPYC).", "Our DFT code, r²SCAN single point with band energies (8 atoms, 363 k-points, bands at 123 k-points): 24 s on 4 vCPUs (AMD EPYC).", "Our DFT code, r²SCAN single point with density of states (8 atoms, 192 k-points, 1,536-point k-mesh for the density of states): 18 s on 4 vCPUs (AMD EPYC).", "Our DFT code, r²SCAN+SOC single point with density of states (8 atoms, 192 k-points, 1,536-point k-mesh for the density of states): 16 s on 16 vCPUs (AMD EPYC).", "Together these used 23 vCPU-minutes."]}}